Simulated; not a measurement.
{"formula": "Sc2Te3", "space_group": "P-31c", "property": "lattice thermal conductivity", "of": {"temperature_K": 600}, "method": {"name": "the phonons' Boltzmann equation with three-phonon, four-phonon and isotope scattering, and wave-like tunnelling between branches, on forces from r²SCAN+rVV10", "program": "The DFT code, phono3py 4.13 and FourPhonon 1.3, with our own scripts for the force constants", "known_error": "In our test of r²SCAN near 300 K on 44 crystals that are bonded in three dimensions, it lay typically 13% above single crystals' measured values and 50% above polycrystals', and one in ten was off by a factor of 2."}, "notes": ["The conductivity is a mean over directions, for the perfect lattice as it is at 0 K, whether or not that survives to this temperature.", "The force constants were fitted to the forces in 70 randomly displaced supercells, with Born charges found by perturbation theory with r²SCAN.", "The strongest bonds set the cubic forces' share, which says little of a loosely held atom.", "The carriers' medians are weighted by the heat that each mode carries, and that of the free path needn't be the product of the other two. These medians follow whichever modes still carry the heat, so more scattering can raise them.", "Branches are counted from the lowest at each wavevector.", "The phonons' mesh has 405 wavevectors, and a listed mode's share of the heat is that of all its equivalent wavevectors together. The modes nearest Γ also stand for the longer waves that the mesh misses, so their shares, and those of the lowest frequencies, depend on the mesh.", "Tunnelling between branches is in the conductivity, and is left out of the shares of the heat and of the medians.", "This cell is nearly made up of copies of a smaller one, whose branches it folds together, so tunnelling's share isn't settled. In our test, on structures that a learned potential relaxed and with its forces, practically pure MgO, Si and AlN in cells of 16 to 64 atoms got 11 to 25% less conductivity than in their own cells, and up to 22% of it counted as tunnelling, against under 1%.", "An element's sites are numbered in the order in which the structure lists them.", "Wavevectors q are in the reciprocal axes of the conventional cell.", "The values leave out spin–orbit coupling.", "The remaining notes are on the crystal's structure and ground state.", "The ground state's band edges weren't searched for again with spin–orbit coupling, so its gap with that may be too wide. The ground state's two gaps alone don't show whether spin–orbit coupling has inverted the bands.", "With spin–orbit coupling a gap in r²SCAN+rVV10 is usually too narrow, unless the bands are inverted, so it needn't be nearer the real one than the gap without."], "caution": "The crystal's structure or ground state is in some doubt; see the notes after the results.", "structure": {"cell": {"a": 7.139, "c": 13.571}, "sites": [["Sc", "2b", 0, 0, 0], ["Sc", "2c", "1/3", "2/3", 0.25], ["Sc", "4f", "1/3", "2/3", 0.5077], ["Te", "12i", 0.0058, 0.3346, 0.1251]], "relaxed_in": "r²SCAN+rVV10", "starting_structure": "a calculated one from the Open Quantum Materials Database"}, "values": {"conductivity_W_per_m_K": 1.7, "conductivity_by_axis_W_per_m_K": {"a": 1.8, "b": 1.8, "c": 1.4}, "isotopically_pure_conductivity_W_per_m_K": 1.7, "conductivity_in_100_nm_grains_W_per_m_K": 1.3, "conductivity_by_axis_within_one_100_nm_grain_W_per_m_K": {"a": 1.4, "b": 1.4, "c": 1.1}, "frequency_below_which_heat_is_carried_in_100_nm_grains_cm-1": {"50%": 43, "90%": 90}, "percent_of_heat_by_the_lowest_three_branches_in_100_nm_grains": 58, "lattice_thermal_diffusivity_mm2_per_s": 1.2, "isochoric_heat_capacity_MJ_per_m3_K": 1.37, "heat_carriers": {"median_free_path_nm": 26, "median_speed_km_per_s": 2.0, "median_lifetime_ps": 12, "percent_of_heat_capacity_that_carries_half_the_heat": 1.1}, "frequency_below_which_heat_is_carried_cm-1": {"50%": 38, "90%": 76}, "percent_of_heat_by_frequency_cm-1": {"0 to 20": 15, "20 to 40": 38, "40 to 60": 30, "60 to 80": 8, "80 to 100": 2, "100 to 120": 2, "over 120": 4}, "percent_of_heat_by_branch": {"1": 23, "2": 15, "3": 28, "4": 5, "5": 10, "6": 3, "7 to 60": 15}, "modes_that_carry_the_most_heat": [{"branch": 3, "at": "q = (1/9, 0, 0)", "equivalent_wavevectors": 6, "frequency_cm-1": 23, "speed_km_per_s": 3.7, "lifetime_ps": 45, "percent_of_heat": 8.0}, {"branch": 1, "at": "q = (1/9, 0, 1/5)", "equivalent_wavevectors": 12, "frequency_cm-1": 17, "speed_km_per_s": 2.0, "lifetime_ps": 55, "percent_of_heat": 4.9}, {"branch": 3, "at": "q = (1/9, 0, 1/5)", "equivalent_wavevectors": 12, "frequency_cm-1": 30, "speed_km_per_s": 3.6, "lifetime_ps": 15, "percent_of_heat": 4.0}, {"branch": 3, "at": "q = (0, 0, 1/5)", "equivalent_wavevectors": 2, "frequency_cm-1": 18, "speed_km_per_s": 3.7, "lifetime_ps": 68, "percent_of_heat": 3.4}, {"branch": 1, "at": "q = (1/9, 0, 0)", "equivalent_wavevectors": 6, "frequency_cm-1": 14, "speed_km_per_s": 2.2, "lifetime_ps": 43, "percent_of_heat": 2.8}, {"branch": 2, "at": "q = (1/9, 0, 1/5)", "equivalent_wavevectors": 12, "frequency_cm-1": 18, "speed_km_per_s": 2.2, "lifetime_ps": 20, "percent_of_heat": 2.1}, {"branch": 3, "at": "q = (1/9, 1/9, 0)", "equivalent_wavevectors": 6, "frequency_cm-1": 39, "speed_km_per_s": 3.4, "lifetime_ps": 18, "percent_of_heat": 2.0}, {"branch": 5, "at": "q = (1/9, 0, 2/5)", "equivalent_wavevectors": 12, "frequency_cm-1": 41, "speed_km_per_s": 2.9, "lifetime_ps": 12, "percent_of_heat": 1.7}], "heat_capacity_weighted_anharmonic_linewidth_percent_of_frequency": 3.6, "cubic_forces_at_classical_thermal_displacements_percent_of_harmonic": 27, "four_phonon_percent_of_heat_carrying_phonons_scattering": 8, "tunnelling_percent_of_conductivity": null}, "ground_state": {"method": "r²SCAN+rVV10", "program": "dft", "energy_above_hull_meV_per_atom": 0, "magnetic_order": "none"}, "notes_on_the_results": {"notes": ["The conductivity would be 8% higher without four-phonon scattering, and unchanged in the relaxation-time approximation.", "Our own correction for the longest sound waves, which phono3py's mesh samples poorly, gives 11% of the conductivity.", "The grains' walls are taken to scatter every phonon. The conductivity in grains includes 0.21 W/(m K) of tunnelling, which was calculated again with the walls' scattering added to the modes' widths. The values by axis within one grain include tunnelling.", "Tunnelling isn't calculated again for the mean values without four-phonon scattering and with one isotope of each element, but is held at 0.21 W/(m K).", "By the fitted force constants, the lowest optical mode at Γ is 40 cm⁻¹, moving the atoms mostly perpendicular to c, with 84% of its kinetic energy on Te and 16% on Sc (11% on Sc3); and the lowest mode of the waves that double the cell, at A, is 27 cm⁻¹, moving the atoms mostly perpendicular to c, with 82% of its kinetic energy on Te and 18% on Sc (10% on Sc3). Under 40 cm⁻¹ the fit can be off by tens of cm⁻¹, and can hide a weak instability. A mode can be low because its atoms are heavy, so these shares needn't show which atom is held most loosely.", "A separate calculation of its harmonic spectrum, by frozen waves, found no imaginary mode at its own wavevectors.", "The remaining notes are on the crystal's structure and ground state.", "In r²SCAN+rVV10, a gap as narrow as this crystal's is often half the real one, or less."]}, "run_times": {"this_property": ["Drawing of randomly displaced supercells: 2 s on 4 vCPUs (Intel Xeon).", "r²SCAN+rVV10 single point, 74 runs: from 30 s (80 atoms, 8 k-points) to 3.6 min (100 atoms, 16 k-points) on 16 vCPUs, summing to 92 min.", "r²SCAN DFPT permittivity and Born charges with their ground state (20 atoms, 75 k-points, further k-points of its own for the field's response): 2.5 min on 16 vCPUs (Intel Xeon).", "phono3py and FourPhonon, phonon Boltzmann transport with three-phonon scattering and randomly sampled four-phonon processes, after a fit of force constants to given forces (20 atoms, 405 three-phonon q-points): 4.8 min on 16 vCPUs (AMD EPYC).", "Together these used 26 vCPU-hours."]}}